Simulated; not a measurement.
{"step": "Ir(cyclo[C(CH2)CHCHCHCH])(chd)* → Ir(chd)* + cyclo[C(CH2)CHCHCHCH]*", "abbreviations": {"chd": "1,3-cyclohexadiene, C6H8"}, "face": "Ir(211)", "about": "Part of a network of reactions for the thermal atomic layer deposition of Ir on itself. The slab was cut from the crystal at rev-vdW-DF2's lattice (a = 3.859 Å), and is 8.5 Å thick, with its lowest 50% of atoms held. It has (111) terraces three atoms wide, between (100) steps. In rev-vdW-DF2's tests of this slab with Cl, CO and an adatom, a finer k-mesh than the energies' moved an energy of adsorption by up to 0.008 eV (0.4%), a wider cell (where the site was the same) by 0.009 eV (0.5%), and more held layers by 0.02 eV (1.2%), where the percentages are of those energies' mean size.", "method": "Plane-wave PAW DFT in our DFT code. rev-vdW-DF2 made the structures and vibrations, from starts that learned potentials proposed, and r²SCAN+rVV10, optB88-vdW and RPBE are single points on those structures. optB88-vdW is close kin to rev-vdW-DF2, so their agreement shows little, and RPBE has no dispersion, so it binds large fragments too weakly. A star marks what is adsorbed. Each fragment is alone in its cell on a clean face, where a film that grows is crowded and rough. Energies are electronic, with no zero-point energy unless they say so. The slab is Ir120, with its lowest 60 atoms held, in a cell of 1.82 nm² by 25 Å, with a dipole correction. Its k-mesh is 2×2 shifted for structures and 2×2 shifted for energies, which are extrapolated from a Gaussian smearing of 0.2 eV. Each energy had a search for lower electronic states. rev-vdW-DF2's also tested for a magnet, and the other methods have spin only where it found one. Wavenumbers are with the slab held still, so by the reduced mass the stretch of a bond to one of its atoms is too low, by up to about half where that atom is much the lighter. Reactants and products are each at their lowest found, and apart, from runs that aren't among those timed here. Atoms count as bonded within 1.22 times the sum of their covalent radii plus 0.1 Å, and hollows of different stacking aren't told apart.", "search": "The learned potential PET-MAD began 32 scans, and refined the lowest, which it also tried at 24 other places. Another learned potential climbed from 32 copies of the lowest tops. DFT tried 1 of the lowest paths, and a lower one may exist. Moves between sites and conformers are taken to be faster than the step. One calculator jumped between all these structures, which is the likely cause of any warning on its trajectory's energy.", "known_errors": ["Against 15 barriers of small molecules on Ru, Rh, Ir and NiAl, derived from measurements (three are those of functionals that match molecular beams, one of them RPBE), the mean absolute error was 0.41 eV (46% of the mean size) in rev-vdW-DF2, 0.50 (55%) in r²SCAN+rVV10, 0.35 (39%) in optB88-vdW and 0.16 (18%) in RPBE. On average rev-vdW-DF2 put the 7 from the gas 0.56 eV (77%) too low, the 5 splittings on the surface 0.29 eV (31%) too low and the 3 recombinations 0.28 eV (22%) too high. In rev-vdW-DF2, 29 differences between them of over 0.2 eV (0.87 on average) were 58% off, and 86% had the right sign. So rev-vdW-DF2 missed our pass mark (0.2 eV and 25%, with differences under 50% off and 85% right in sign). RPBE met it. Trends between faces are barely tested. No measured case had a halogen, a precursor or a large ligand, or was on Mo or a silicide.", "In all 26 whole reactions that were checked against tabulated enthalpies (of metal halides, carbonyls and RuO₄), all four methods put the way from the gaseous precursor to the film too far uphill, by a mean 1.6 to 1.9 eV a molecule (47% to 57% of the mean size). Their spread doesn't show this error, and how it's shared among the steps is unknown.", "A random 162 steps were searched again on PET-MAD alone, about three times as hard and from another seed. In rev-vdW-DF2 its top was over 0.1 eV lower (about 14% of a typical barrier) in 24, and that much higher in 11. Only 10 of the lower ones were converged saddles that lead to the products, and those were at most 0.5 eV lower.", "As a test of the program alone, VASP made r²SCAN+rVV10 single points on the same structures for 1099 steps of smaller fragments without spin. Its barriers differed from our DFT code's by a mean 0.004 eV (0.6% of their mean size), and by at most 0.03."], "outcome": "The top is a saddle that was converged on DFT's forces, with a negative curvature along its mode. DFT relaxations from its two sides gave the structures before and after it. Those could stop at 0.05 eV/Å, so either may be a shelf and no true minimum. The Ir–C distance is already 2.74 Å in the minimum before this saddle, which is past what counts as a bond. ", "top_above_the_reactants_eV": {"r²SCAN+rVV10": 0.17, "optB88-vdW": 0.12, "RPBE": 0.1}, "reaction_energy_eV": {"rev-vdW-DF2": -0.75, "r²SCAN+rVV10": -0.76, "optB88-vdW": -0.82, "RPBE": -0.92, "range": "0.17 eV, 21% of their mean size (0.07 eV without RPBE)", "signs": "agree"}, "rates": {"about": "By transition-state theory, at kT/h over the highest in free energy of the top and the two sides, with no tunnelling, diffusion or count of equivalent paths. Where two fragments meet, a constant is per site, and is to be multiplied by both coverages. The adsorbate's atoms vibrate harmonically on a rigid slab, with imaginary modes and those under 50 cm⁻¹ raised to that, which understates the entropy of what is loosely bound.", "°C": [200, 300, 400], "forward": {"rev-vdW-DF2_zero_point_change_to_the_top_eV": -0.02, "rev-vdW-DF2_prefactor_over_the_top_at_300_°C_per_s": "1.8e+13", "log10_rate_constant_per_s": {"rev-vdW-DF2": [11.9, 12.2, 12.4], "r²SCAN+rVV10": [11.6, 11.9, 12.2], "optB88-vdW": [12.2, 12.4, 12.6], "RPBE": [12.3, 12.5, 12.7], "range": [0.7, 0.6, 0.5], "range_without_RPBE": [0.6, 0.5, 0.4]}}, "backward": {"rev-vdW-DF2_zero_point_change_to_the_top_eV": -0.05, "rev-vdW-DF2_prefactor_over_the_top_at_300_°C_per_s": "4.6e+12", "log10_rate_constant_per_s": {"rev-vdW-DF2": [3.6, 5.2, 6.3], "r²SCAN+rVV10": [3.2, 4.9, 6.1], "optB88-vdW": [3.1, 4.8, 6.0], "RPBE": [2.2, 4.0, 5.3], "range": [1.4, 1.2, 1.0], "range_without_RPBE": [0.5, 0.4, 0.3]}}}, "in_rev-vdW-DF2": {"apart": {"Ir(cyclo[C(CH2)CHCHCHCH])(chd)*": "Ir to 5 Ir; C to 1 Ir (×7); C to 2 Ir", "Ir(chd)*": "Ir to 5 Ir; C to 1 Ir (×2)", "cyclo[C(CH2)CHCHCHCH]*": "C to 1 Ir (×5)"}, "along_the_path": {"before": {"eV_against_the_top_on_the_structures_mesh": -0.26, "parting_Ir1–C12_Å": 2.74, "bonded": "Ir to 5 Ir; C to 1 Ir (×9)"}, "top": {"eV_against_the_top_on_the_structures_mesh": 0.0, "parting_Ir1–C12_Å": 2.96, "bonded": "Ir to 5 Ir; C to 1 Ir (×9)"}, "after": {"eV_against_the_top_on_the_structures_mesh": -0.2, "parting_Ir1–C12_Å": 3.17, "bonded": "Ir to 5 Ir; C to 1 Ir (×9)"}}, "at_the_top": {"bonds_to_the_slab_Å": {"Ir1–Ir(s)": [2.56, 2.57, 2.63, 2.69, 2.73], "C2–Ir(s)": [2.49], "C5–Ir(s)": [2.11], "C6–Ir(s)": [2.17], "C8–Ir(s)": [2.26], "C10–Ir(s)": [2.15], "C12–Ir(s)": [2.19], "C14–Ir(s)": [2.27], "C16–Ir(s)": [2.14], "C26–Ir(s)": [2.18]}, "own_bonds_Å": {"C2–C5": 1.46, "C5–C6": 1.46, "C6–C8": 1.47, "C8–C10": 1.44, "C5–C12": 1.51, "C10–C12": 1.5, "C14–C16": 1.47, "Ir1–C18": 2.13, "C16–C18": 1.49, "C18–C20": 1.54, "C20–C23": 1.54, "C14–C26": 1.43, "C23–C26": 1.51}, "bader_charge_e": -0.33, "bader_charges_e": {"Ir1": 0.09, "C2": -0.17, "C5": -0.09, "C6": -0.09, "C8": -0.08, "C10": -0.09, "C12": -0.09, "C14": -0.09, "C16": -0.09, "C18": -0.12, "C20": 0.02, "C23": 0.05, "C26": -0.08}, "work_function_eV": {"clean": 5.53, "with_it": 4.45}, "d_band_centre_of_the_bonded_atoms_when_clean_eV": -2.02, "largest_move_of_a_slab_atom_Å": 0.3, "wavenumbers_cm-1": "84i 75 82 107 112 121 141 162 166 192 218 269 331 339 354 401 411 424 463 480 512 529 565 579 583 621 699 743 773 775 811 820 822 833 857 867 884 886 899 915 918 939 959 962 981 1014 1038 1045 1082 1129 1131 1180 1189 1198 1218 1262 1280 1290 1308 1314 1326 1342 1354 1371 1395 1403 1424 2784 2806 2882 2886 2899 2954 2973 2999 3008 3016 3056 3086 3102 3113", "structure_Å": "Ir1 0.00 0.00 0.83; C2 3.83 -2.22 1.71; H3 4.60 -2.81 2.25; H4 2.83 -2.64 1.87; C5 3.96 -0.76 1.83; C6 5.20 -0.03 2.05; H7 6.12 -0.45 2.45; C8 4.87 1.40 2.13; H9 5.53 2.13 2.60; C10 3.45 1.57 1.98; H11 2.88 2.38 2.43; C12 2.82 0.23 1.70; H13 1.92 -0.02 2.29; C14 -3.01 2.46 2.12; H15 -4.09 2.41 2.29; C16 -2.28 1.19 2.17; H17 -2.85 0.37 2.63; C18 -0.81 1.14 2.43; H19 -0.58 0.55 3.34; C20 -0.07 2.49 2.38; H21 0.35 2.65 1.36; H22 0.79 2.45 3.05; C23 -0.91 3.74 2.71; H24 -0.97 3.85 3.81; H25 -0.38 4.63 2.33; C26 -2.34 3.72 2.22; H27 -2.94 4.55 2.58; Ir(s) 0.57 -1.48 -1.39; Ir(s) 0.01 1.25 -1.41; Ir(s) 2.36 0.32 -0.44; Ir(s) -1.66 -1.88 0.04; Ir(s) -2.33 0.77 0.07; Ir(s) 5.35 -3.28 0.04; Ir(s) 4.91 -0.54 -0.04; Ir(s) 4.29 2.14 0.08; Ir(s) -2.81 3.49 0.11"}}, "notes": ["Whatever has over nine atoms other than H is in a wider cell than the rest. Each energy is taken against its own cell's clean slab."], "doubts": ["Some of these results are doubtful; see the notes after them."], "notes_on_the_results": {"doubts": ["Ir(cyclo[C(CH2)CHCHCHCH])(chd)* has a ring that lies on the slab, and holds its Ir by only one carbon, so it's well on the way to splitting.", "Ir(cyclo[C(CH2)CHCHCHCH])(chd)* has a pose 0.12 eV lower in rev-vdW-DF2 that counts as broken, though its Ir–C distance is only 2.75 Å, so its energy depends on where a bond is taken to end."]}, "run_times": ["a search for a fragment's poses with the learned potential PET-MAD (147 atoms): 2,640 s on 16 vCPUs (Intel Xeon).", "a search for a step's saddles with the learned potential PET-MAD (147 atoms): 2,198 s on 16 vCPUs (AMD EPYC).", "rev-vdW-DF2 search for a saddle and its ends in our DFT code, with the learned potential PET-MAD choosing the steps, 3 runs (147 atoms): 754 to 4,320 s each on 16 vCPUs (AMD EPYC, Intel Xeon).", "rev-vdW-DF2 relaxation of a slab in our DFT code (120 atoms): 117 s on 16 vCPUs (AMD EPYC).", "rev-vdW-DF2 single point on a slab in our DFT code, with a search for lower electronic states, 3 runs (120 to 147 atoms): 74 to 801 s each on 16 vCPUs (AMD EPYC).", "r²SCAN+rVV10 single point on a slab in our DFT code, with a search for lower electronic states, 2 runs (120 to 147 atoms): 265 to 294 s each on 16 vCPUs (AMD EPYC).", "optB88-vdW single point on a slab in our DFT code, with a search for lower electronic states, 2 runs (120 to 147 atoms): 102 to 106 s each on 16 vCPUs (AMD EPYC).", "RPBE single point on a slab in our DFT code, with a search for lower electronic states, 2 runs (120 to 147 atoms): 81 to 265 s each on 16 vCPUs (AMD EPYC, Intel Xeon).", "searches for saddles and their ends with a learned potential, and not DFT (147 atoms): 44 s on one shared H100.", "rev-vdW-DF2 force constants of an adsorbate by finite differences in our DFT code, 5 runs (147 atoms): 1,397 to 2,944 s each on 16 vCPUs (AMD EPYC, Intel Xeon)."]}